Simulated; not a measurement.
{"formula": "Sc2Fe5GaB2", "space_group": "P4/mbm", "property": "magnetic ground state among collinear orders", "method": {"name": "r²SCAN", "program": "dft", "known_error": "On metals of V to Ni other than oxides and halides in our tests, it told rightly whether a magnet has a net moment or is an antiferromagnet in 82 of 96, made strong magnets' net moments 14% too large on average, and gave moments to 13 of 22 that have no magnetic order. Its competing phases and elements may have used any of our builds. Put on one zero, their energies agreed within 0.13 meV per atom in nine of ten, but about one magnetic run in fifty ended in another state."}, "notes": ["The moments are spins alone, and a site's is that within a sphere whose radius is about 0.4 of its atom's shortest bond.", "A label such as Fe1 counts that element's sites, in the structure's order.", "Moments that are too large can reverse the polarisation's sign, as they do in iron.", "r²SCAN puts the magnetic metals Cr, Fe and Co too low in energy beside many of their compounds, so one that has been made can seem unstable, most of all where that element is among its competing phases.", "In our tests r²SCAN made most magnetic metals' net moments too large, a few by over half. A weak moment can be several times too large, and even a large one may not be real."], "caution": "Some of these results are doubtful; see the notes after them.", "values": {"magnetic_order": "ferromagnetic", "kind_of_order_is_decided_in_this_method": true, "net_moment_μB_per_formula_unit": 7.68, "magnetisation_T": 0.75, "site_moments_μB": {"Sc": -0.38, "Fe1": 1.84, "Fe2": 2.03, "Ga": -0.07, "B": -0.18}, "spin_polarisation_at_fermi_level_percent": -40, "list_of_orders": [{"order": "parallel spins", "energy_meV_per_magnetic_atom": 0}, {"order": "spins opposed in none of the Fe1–Fe2 pairs at 2.45 Å, none of the Fe2–Fe2 pairs at 2.86 Å and half of the Fe1–Fe1 pairs at 3.18 Å", "energy_meV_per_magnetic_atom": 20}, {"order": "spins opposed in none of the Fe1–Fe2 pairs at 2.45 Å, none of the Fe2–Fe2 pairs at 2.86 Å and all of the Fe1–Fe1 pairs at 3.18 Å", "energy_meV_per_magnetic_atom": 36}, {"order": "spins opposed in all of the Fe1–Fe2 pairs at 2.45 Å, all of the Fe2–Fe2 pairs at 2.86 Å and none of the Fe1–Fe1 pairs at 3.18 Å", "energy_meV_per_magnetic_atom": 170}]}, "structure": {"cell": {"a": 8.641, "c": 3.18}, "sites": [["Sc", "4g", 0.1784, 0.6784, 0], ["Fe", "2c", 0, 0.5, 0.5], ["Fe", "8j", 0.0659, 0.2246, 0.5], ["Ga", "2a", 0, 0, 0], ["B", "4g", 0.3812, 0.8812, 0]], "relaxed_in": "r²SCAN", "starting_structure": "a calculated one from the Alexandria database"}, "ground_state": {"method": "r²SCAN", "program": "dft", "energy_above_hull_meV_per_atom": 178}, "notes_on_the_results": {"notes": ["By their coarse meshes of k-points, the list's energies can be several meV off.", "The polarisation is averaged over about 0.1 eV, and is negative since it favours the minority spin.", "The opposed moments on Sc are too small to count in the order's name, and over 0.5 μB they would make it ferrimagnetic.", "This is the lowest state found from 19 collinear starts. The list's distances and energies, per Fe, are from rougher runs with fewer k-points, on the structure relaxed from parallel spins. With the two compared states relaxed and with the full k-points, the best other state of short period (spins opposed in none of the Fe1–Fe2 pairs at 2.45 Å, none of Fe2–Fe2 at 2.86 Å and all of Fe1–Fe1 at 3.18 Å) lies 27 meV per Fe higher. An order that turns over less often, as with two layers up and two down, or unevenly, as with one spin in four, lies closer to parallel spins, at +18.1 meV per Fe with the full k-points, but isn't counted as the best other state. The list leaves out further states, from +76 up.", "The best other state, which lay at +36 meV per Fe in the rougher runs, has relaxed into a structure that differs from the ground state's by a strain of up to 2.5%. A start with parallel spins that is relaxed from there reaches no clearly lower form."]}}